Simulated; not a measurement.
{"film": "amorphous In–Ga oxide (In:Ga = 1:2)", "defect": "one N in place of an O", "method": "Plane-wave PAW DFT in our DFT code, at the one k-point (¼, ¼, ¼) and at the film's own fixed lattice. r²SCAN found the structures, with the middle of a smooth cutoff at 330 eV in the searches and then at 540 eV. HSE06, DD-PBE0 and HISS are single points at those structures, at 510 eV. DD-PBE0 has 1/ε∞ = 0.284 of exact exchange, by the film's calculated ε∞, and HISS is a double range-separated hybrid. An even number of electrons was relaxed without spin, and then tested for a lower magnetic state in r²SCAN, but not in the hybrids. \"HSE06, relaxed\" is no single point, but has each structure converged again in HSE06. At each charge DFT relaxed starting structures about the site. Where a first round of those gave a form of the wanted sort, with an even number of electrons, a learned potential proposed more. The lowest form of that sort was taken, which needn't be the lowest in the cell. Where hops were searched, it then settled, step by step, into any lower minimum that it reaches with its charge kept, either over less than 0.2 eV or, if that minimum is no hop away, by a way no higher than its lowest hop. The film wasn't annealed about it. At −1 it's the ion N³⁻ at the chosen O's site, or within 2.5 Å of it. At 0 that N has one hole, and at +1 it's bonded to a neighbouring O, wherever the two then lie. A lone N with two holes, or one that is bonded to several O, wasn't searched. A single hole counts as trapped if two atoms have at least 0.45 of its spin in r²SCAN, by Hirshfeld's moments. r²SCAN tends to spread a hole, and to distort the film too little about it. It may find none where a hybrid would, and the hybrids' single points may bind one too weakly. That, or a missed form, would make the correlation energy U too low. A formation energy has the Fermi level at the same method's conduction edge, counts N from ½N₂ and O from ½O₂ at rest, and has Kumagai and Oba's correction for a charge's images. A level (q/q′) is the Fermi level at which those charges' lowest forms tie. Unless they say otherwise, levels are counted from the same method's conduction edge in the perfect cell, with its atoms at rest, so a positive one is in the band. The valence edge is that cell's highest filled level, and a level under it means that the holes would rather be in the band. Two charges' forms may lie at different places, and what is calculated from both then includes the energy of that move. A site that has no such form, as one that traps nothing, has no value. Two sites that lead to one form count once. Each quantity is over the sites that have it in all the methods shown, if there are at least four, and a method that lacks over a fifth of its sites isn't shown. Any groups are by the metals about the defect's anion, or for a level or a filling about the O that was taken out.", "film's_making": "The film is modelled by 8 cubic, periodic and stoichiometric cells of 180 atoms, with no surface and no hydrogen of their own. A learned potential cooled each from a melt, at 10 K/ps from 1,900 to 700 K, at no pressure. r²SCAN relaxed the cells to zero pressure, though a cube keeps a shear stress of about 1 GPa, and aged them: it put a vacancy (neutral, and +2) or a proton at each O, or a hydride beside each metal atom, relaxed, undid that and relaxed again, and kept any form that was over 0.04 eV lower with no O–O or metal–metal bond. A wider search can still find lower ones. A sputtered or ALD film isn't made so, and its structure may differ.", "known_errors": {"levels": "At 30 sites of ten such defects in three compositions, r²SCAN's search was repeated with up to twice the starts and other random shakes. Of their 55 forms, 51 kept their energy within 0.05 eV. The other four differed by 0.3 to 0.5 eV (20 to 35% of r²SCAN's mean gap), two each way, so a search can miss a lower form. In cells four times as large, relaxed again in r²SCAN at the lower cutoff and with no new search, 55 formation energies moved by 0.13 eV, and 39 levels by 0.12 (root mean squares; both about 9% of that gap). Those of charged added O, of two holes and of two trapped electrons moved by up to 0.5. At the same structures, 16 r²SCAN levels differed in VASP by 0.04 eV, and 47 formation energies by 0.08 (root mean squares; 3 and 6% of that gap). From each method's conduction edge, 27 two-electron levels of added O, and of N, F or Cl in an O's place, lay on average 0.60 eV higher in r²SCAN than in the RPA with G₀W₀'s edge, and 0.42 higher in HSE06 (20 and 14% of G₀W₀'s gap). DD-PBE0's and HISS's differed from the RPA's by 2 and 4% of it (root mean squares)."}, "lab_check": {"levels": "No energy or level of this defect in an amorphous film was compared with a measurement, so those and their trends with composition are unchecked. In crystals, the enthalpies of making Zn₃N₂, GaN and InN from their metals' oxides and N₂, with O₂ given off, were compared with measured ones, at 298 K and with r²SCAN's harmonic modes. HSE06's were 8% too low (0.39 eV for each N; a root mean square), which misses our bar of 0.2 eV, DD-PBE0's 8%, r²SCAN's 6% and HISS's 3%. HSE06's changes between metals were off by 22% of the measured changes, within our bar of 50%. In crystalline ZnO, the (0/−1) level's depth under the conduction edge was compared with a measured optical threshold. HSE06's was 45% too shallow (0.95 eV), which misses our bar of 0.3 eV, r²SCAN's 72%, DD-PBE0's 30% and HISS's 27%, though a threshold can overstate a level's depth. There HSE06 puts most of the neutral form's hole on N, as is observed. The level's change between oxides is unchecked. HSE06's gap of amorphous InGaZnO₄ is 21% under measured ones, and DD-PBE0's and HISS's are 8 to 9% over."}, "density_g/cm³": 5.82, "sites": "16 in 8 cells, each an O that was chosen at random, apart from its cell's others", "mean_gap_eV": {"HSE06": 2.92, "DD-PBE0": 3.95, "HISS": 3.9, "HSE06, relaxed": 2.97}, "sites_with_a_form_from_r²SCAN's_search,_by_charge": {"+1": 16, "0": 16, "−1": 16}, "sites_with_both_even_charges,_by_the_stablest_at_the_conduction_edge": {"r²SCAN": {"−1": 16}, "HSE06": {"−1": 16}, "DD-PBE0": {"−1": 16}, "HISS": {"−1": 16}, "HSE06, relaxed": {"−1": 15}}, "the level (+1/−1) from the conduction edge, in eV": {"sites": 15, "mean": {"r²SCAN": -0.87, "HSE06": -1.05, "DD-PBE0": -1.49, "HISS": -1.47, "HSE06, relaxed": -1.07}, "standard_deviation": {"r²SCAN": 0.19, "HSE06": 0.2, "DD-PBE0": 0.21, "HISS": 0.25, "HSE06, relaxed": 0.21}, "least": {"r²SCAN": -1.3, "HSE06": -1.47, "DD-PBE0": -1.92, "HISS": -1.94, "HSE06, relaxed": -1.5}, "most": {"r²SCAN": -0.65, "HSE06": -0.84, "DD-PBE0": -1.26, "HISS": -1.12, "HSE06, relaxed": -0.84}, "HSE06's_mean_by_the_metals": {"Ga3": "-1.01 at 3 sites", "In2Ga": "-1.07 at 4 sites", "InGa2": "-0.93 at 3 sites"}}, "the level (+1/0) from the conduction edge, in eV": {"sites": 16, "mean": {"r²SCAN": -0.89, "HSE06": -0.94, "DD-PBE0": -1.41, "HISS": -1.48, "HSE06, relaxed": -0.95}, "least": {"r²SCAN": -1.75, "HSE06": -2.05, "DD-PBE0": -2.61, "HISS": -2.95, "HSE06, relaxed": -2.05}, "most": {"r²SCAN": 0.02, "HSE06": 0.0, "HSE06, relaxed": -0.01}, "HSE06's_mean_by_the_metals": {"Ga3": "-1.03 at 3 sites", "In2Ga": "-1.18 at 4 sites", "InGa2": "-1.06 at 3 sites"}}, "the level (0/−1) from the conduction edge, in eV": {"sites": 15, "mean": {"r²SCAN": -0.84, "HSE06": -1.15, "DD-PBE0": -1.57, "HISS": -1.44, "HSE06, relaxed": -1.19}, "most": {"r²SCAN": -0.17, "HSE06": -0.4, "DD-PBE0": -0.79, "HISS": -0.54, "HSE06, relaxed": -0.44}, "HSE06's_mean_by_the_metals": {"Ga3": "-0.98 at 3 sites", "In2Ga": "-0.95 at 4 sites", "InGa2": "-0.79 at 3 sites"}}, "the level (+1/−1) over the valence edge, in eV": {"sites": 15, "mean": {"r²SCAN": 0.97, "HSE06": 1.86, "HSE06, relaxed": 1.89}, "standard_deviation": {"r²SCAN": 0.2, "HSE06": 0.22, "DD-PBE0": 0.23, "HISS": 0.26, "HSE06, relaxed": 0.23}, "least": {"r²SCAN": 0.62, "HSE06": 1.46, "DD-PBE0": 2.03, "HISS": 1.94, "HSE06, relaxed": 1.48}, "most": {"r²SCAN": 1.22, "HSE06": 2.15, "DD-PBE0": 2.75, "HISS": 2.81, "HSE06, relaxed": 2.18}, "HSE06's_mean_by_the_metals": {"Ga3": "1.92 at 3 sites", "In2Ga": "1.82 at 4 sites", "InGa2": "1.94 at 3 sites"}}, "the level (+1/0) over the valence edge, in eV": {"sites": 16, "mean": {"r²SCAN": 0.96, "HSE06": 1.98, "DD-PBE0": 2.54, "HISS": 2.41, "HSE06, relaxed": 2.02}, "standard_deviation": {"HSE06": 0.5, "HSE06, relaxed": 0.5}, "least": {"r²SCAN": -0.01, "HSE06": 0.75, "DD-PBE0": 1.24, "HISS": 0.83, "HSE06, relaxed": 0.79}, "HSE06's_mean_by_the_metals": {"Ga3": "1.90 at 3 sites", "In2Ga": "1.70 at 4 sites", "InGa2": "1.81 at 3 sites"}}, "the level (0/−1) over the valence edge, in eV": {"sites": 15, "mean": {"r²SCAN": 1.0, "HSE06": 1.76, "DD-PBE0": 2.38, "HSE06, relaxed": 1.78}, "least": {"r²SCAN": -0.6, "HSE06": 0.03, "HSE06, relaxed": 0.04}, "most": {"r²SCAN": 1.57, "HSE06": 2.41, "DD-PBE0": 3.06, "HISS": 3.24, "HSE06, relaxed": 2.41}, "HSE06's_mean_by_the_metals": {"Ga3": "1.95 at 3 sites", "In2Ga": "1.94 at 4 sites", "InGa2": "2.07 at 3 sites"}}, "the correlation energy U, which is the second electron's level less the first's, in eV": {"sites": 15, "mean": {"r²SCAN": 0.05, "HSE06": -0.2, "DD-PBE0": -0.15, "HISS": 0.05, "HSE06, relaxed": -0.23}, "most": {"r²SCAN": 1.58, "HSE06": 1.65, "DD-PBE0": 1.82, "HISS": 2.42, "HSE06, relaxed": 1.61}, "HSE06's_mean_by_the_metals": {"Ga3": "0.05 at 3 sites", "In2Ga": "0.23 at 4 sites", "InGa2": "0.26 at 3 sites"}}, "the formation energy at charge +1, in eV": {"sites": 16, "mean": {"HSE06": 5.66, "DD-PBE0": 6.14, "HISS": 6.29, "HSE06, relaxed": 5.67}, "least": {"r²SCAN": 4.68, "HSE06": 4.86, "DD-PBE0": 5.35, "HSE06, relaxed": 4.91}, "most": {"r²SCAN": 6.39, "HSE06": 6.73, "DD-PBE0": 7.28, "HISS": 7.7, "HSE06, relaxed": 6.72}}, "the formation energy at charge 0, in eV": {"sites": 16, "mean": {"r²SCAN": 4.64, "HSE06": 4.72, "DD-PBE0": 4.73, "HISS": 4.81, "HSE06, relaxed": 4.71}, "least": {"r²SCAN": 4.29, "HSE06": 4.37, "DD-PBE0": 4.37, "HISS": 4.41, "HSE06, relaxed": 4.36}, "most": {"HISS": 6.0}, "HSE06's_mean_by_the_metals": {"Ga3": "4.57 at 5 sites", "In2Ga": "4.80 at 5 sites", "InGa2": "4.68 at 5 sites"}}, "the formation energy at charge −1, in eV": {"sites": 15, "mean": {"r²SCAN": 3.81, "HSE06": 3.57, "DD-PBE0": 3.16, "HISS": 3.37, "HSE06, relaxed": 3.53}, "standard_deviation": {"r²SCAN": 0.4, "DD-PBE0": 0.43, "HISS": 0.48}, "least": {"HSE06": 2.84, "DD-PBE0": 2.41, "HISS": 2.51, "HSE06, relaxed": 2.79}, "most": {"r²SCAN": 4.46, "HSE06": 4.28, "DD-PBE0": 3.89, "HISS": 4.21, "HSE06, relaxed": 4.24}, "HSE06's_mean_by_the_metals": {"Ga4": "3.71 at 3 sites", "In2Ga2": "3.47 at 5 sites", "InGa3": "3.49 at 3 sites"}}, "the energy of filling the same site's vacancy from ½N₂, from charge 0 to −1, with electrons at the conduction edge, in eV": {"sites": 15, "mean": {"r²SCAN": -0.1, "HSE06": -0.15, "DD-PBE0": -0.63, "HISS": -0.79, "HSE06, relaxed": -0.18}, "standard_deviation": {"HSE06": 0.71, "DD-PBE0": 0.72, "HISS": 0.79, "HSE06, relaxed": 0.71}, "least": {"r²SCAN": -1.57, "HSE06": -1.67, "DD-PBE0": -2.19, "HISS": -2.48, "HSE06, relaxed": -1.7}, "most": {"r²SCAN": 0.98, "HSE06": 0.96, "DD-PBE0": 0.48, "HSE06, relaxed": 0.94}, "HSE06's_mean_by_the_metals": {"Ga3": "-0.62 at 3 sites", "In2Ga": "0.25 at 4 sites", "InGa2": "0.10 at 3 sites"}}, "the energy of filling the same site's vacancy from ½N₂, from charge +2 to −1, with electrons at the conduction edge, in eV": {"sites": 15, "mean": {"r²SCAN": -0.06, "HSE06": -0.51, "DD-PBE0": -1.84, "HISS": -1.8, "HSE06, relaxed": -0.6}, "standard_deviation": {"r²SCAN": 0.89, "HSE06": 0.94, "DD-PBE0": 0.97, "HISS": 1.09, "HSE06, relaxed": 0.95}, "least": {"r²SCAN": -1.22, "HSE06": -1.77, "DD-PBE0": -3.16, "HSE06, relaxed": -1.89}, "most": {"r²SCAN": 1.76, "HSE06": 1.41, "DD-PBE0": 0.14, "HISS": 0.35, "HSE06, relaxed": 1.31}, "HSE06's_mean_by_the_metals": {"Ga3": "-0.46 at 3 sites", "In2Ga": "-0.76 at 4 sites", "InGa2": "0.60 at 3 sites"}}}